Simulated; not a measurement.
{"formula": "Nb3Sb2Te5", "space_group": "I-43m", "property": "lattice thermal conductivity", "of": {"temperature_K": 600}, "method": {"name": "the phonons' Boltzmann equation with three-phonon, four-phonon and isotope scattering, and wave-like tunnelling between branches, on forces from r²SCAN", "program": "The DFT code, phono3py 4.13 and FourPhonon 1.3, with our own scripts for the force constants", "known_error": "In our test of r²SCAN near 300 K on 44 crystals that are bonded in three dimensions, it lay typically 13% above single crystals' measured values and 50% above polycrystals', and one in ten was off by a factor of 2."}, "notes": ["The crystal is taken as perfectly ordered, and any mixing of its elements on one kind of site, as in a solid solution, would usually lower the conductivity, and greatly if their masses differ widely.", "The conductivity is a mean over directions, for the perfect lattice as it is at 0 K, whether or not that survives to this temperature.", "The force constants were fitted to the forces in 50 randomly displaced supercells, with Born charges found by perturbation theory with r²SCAN.", "The strongest bonds set the cubic forces' share, which says little of a loosely held atom.", "The carriers' medians are weighted by the heat that each mode carries, and that of the free path needn't be the product of the other two. These medians follow whichever modes still carry the heat, so more scattering can raise them.", "Branches are counted from the lowest at each wavevector.", "The phonons' mesh has 343 wavevectors, and a listed mode's share of the heat is that of all its equivalent wavevectors together. The modes nearest Γ also stand for the longer waves that the mesh misses, so their shares, and those of the lowest frequencies, depend on the mesh.", "Tunnelling between branches is in the conductivity, and is left out of the shares of the heat and of the medians.", "The grains' walls are taken to scatter every phonon.", "An element's sites are numbered in the order in which the structure lists them.", "Wavevectors q are in the reciprocal axes of the conventional cell.", "The values leave out spin–orbit coupling."], "caution": "The crystal's structure or ground state is in some doubt; see the notes after the results.", "values": {"conductivity_W_per_m_K": 5.0, "isotopically_pure_conductivity_W_per_m_K": 5.1, "conductivity_in_100_nm_grains_W_per_m_K": 3.1, "frequency_below_which_heat_is_carried_in_100_nm_grains_cm-1": {"50%": 59, "90%": 114}, "percent_of_heat_by_the_lowest_three_branches_in_100_nm_grains": 65, "lattice_thermal_diffusivity_mm2_per_s": 3.0, "isochoric_heat_capacity_MJ_per_m3_K": 1.69, "heat_carriers": {"median_free_path_nm": 57, "median_speed_km_per_s": 2.7, "median_lifetime_ps": 16, "percent_of_heat_capacity_that_carries_half_the_heat": 0.95}, "frequency_below_which_heat_is_carried_cm-1": {"50%": 49, "90%": 100}, "percent_of_heat_by_frequency_cm-1": {"0 to 20": 8, "20 to 40": 26, "40 to 60": 31, "60 to 80": 14, "80 to 100": 11, "100 to 120": 5, "120 to 140": 2, "over 140": 3}, "percent_of_heat_by_branch": {"1": 29, "2": 21, "3": 27, "4": 3, "5": 5, "6": 1, "7 to 60": 14}, "modes_that_carry_the_most_heat": [{"branch": 3, "at": "q = (1/7, 1/7, 0)", "equivalent_wavevectors": 12, "frequency_cm-1": 33, "speed_km_per_s": 4.8, "lifetime_ps": 44, "percent_of_heat": 11.5}, {"branch": 1, "at": "q = (1/7, 1/7, 0)", "equivalent_wavevectors": 12, "frequency_cm-1": 18, "speed_km_per_s": 2.6, "lifetime_ps": 100, "percent_of_heat": 8.1}, {"branch": 3, "at": "q = (2/7, 1/7, 1/7)", "equivalent_wavevectors": 24, "frequency_cm-1": 57, "speed_km_per_s": 4.6, "lifetime_ps": 16, "percent_of_heat": 5.7}, {"branch": 1, "at": "q = (2/7, 1/7, 1/7)", "equivalent_wavevectors": 24, "frequency_cm-1": 33, "speed_km_per_s": 2.7, "lifetime_ps": 34, "percent_of_heat": 4.2}, {"branch": 1, "at": "q = (3/7, 2/7, 1/7)", "equivalent_wavevectors": 48, "frequency_cm-1": 48, "speed_km_per_s": 2.5, "lifetime_ps": 21, "percent_of_heat": 3.9}, {"branch": 2, "at": "q = (2/7, 1/7, 1/7)", "equivalent_wavevectors": 24, "frequency_cm-1": 35, "speed_km_per_s": 2.8, "lifetime_ps": 28, "percent_of_heat": 3.8}, {"branch": 3, "at": "q = (2/7, 0, 0)", "equivalent_wavevectors": 6, "frequency_cm-1": 45, "speed_km_per_s": 4.5, "lifetime_ps": 37, "percent_of_heat": 3.5}, {"branch": 2, "at": "q = (3/7, 2/7, 1/7)", "equivalent_wavevectors": 48, "frequency_cm-1": 52, "speed_km_per_s": 2.6, "lifetime_ps": 16, "percent_of_heat": 3.2}], "heat_capacity_weighted_anharmonic_linewidth_percent_of_frequency": 0.99, "cubic_forces_at_classical_thermal_displacements_percent_of_harmonic": 17, "four_phonon_percent_of_heat_carrying_phonons_scattering": 3, "tunnelling_percent_of_conductivity": 5}, "structure": {"cell": {"a": 9.892}, "sites": [["Nb", "12e", 0.3429, 0, 0], ["Sb", "8c", 0.1659, 0.1659, 0.1659], ["Te", "8c", 0.3368, 0.3368, 0.3368], ["Te", "12d", 0.25, 0.5, 0]], "relaxed_in": "r²SCAN", "starting_structure": "a calculated one from the Materials Project"}, "ground_state": {"method": "r²SCAN", "program": "dft", "energy_above_hull_meV_per_atom": 6, "magnetic_order": "none"}, "notes_on_the_results": {"notes": ["The conductivity would be 3% higher without four-phonon scattering, and unchanged in the relaxation-time approximation.", "Our own correction for the longest sound waves, which phono3py's mesh samples poorly, gives 13% of the conductivity.", "Tunnelling isn't calculated again for the mean values without four-phonon scattering, with one isotope of each element and in grains, but is held at 0.23 W/(m K).", "By the fitted force constants, the lowest optical mode at Γ is 73 cm⁻¹, with 50% of its kinetic energy on Sb and 50% on Te (50% on Te1); and the lowest mode of the waves that double the cell, at N, is 60 cm⁻¹, moving the atoms mostly across the wavevector, with 64% of its kinetic energy on Te (48% on Te2 and 16% on Te1), 22% on Nb and 14% on Sb.", "A separate calculation of its harmonic spectrum, by frozen waves, found no imaginary mode at its own wavevectors.", "The remaining notes are on the crystal's structure and ground state.", "Without spin–orbit coupling, a narrow gap in r²SCAN of a compound of Sb, Te, Hg or Tl can be too wide as well as too narrow."]}, "run_times": {"this_property": ["Drawing of randomly displaced supercells: 2 s on 4 vCPUs (Intel Xeon).", "r²SCAN single point, 54 runs: from 13 s (60 atoms, 4 k-points) to 95 s (100 atoms, 9 k-points) on 16 vCPUs (AMD EPYC), summing to 31 min.", "r²SCAN DFPT permittivity and Born charges with their ground state (20 atoms, 4×4×4 k-mesh, further k-points of its own for the field's response): 1.7 min on 16 vCPUs (AMD EPYC).", "phono3py and FourPhonon, phonon Boltzmann transport with three-phonon scattering and randomly sampled four-phonon processes, after a fit of force constants to given forces (20 atoms, 343 three-phonon q-points): 70 s on 16 vCPUs (Intel Xeon).", "Together these used 9.0 vCPU-hours."]}}